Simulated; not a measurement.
{"film": "amorphous SrTiO₃", "guest": "Ge", "charge": "+2", "method": "Plane-wave PAW DFT in our DFT code, at Γ, in fixed periodic cells with one added atom of the guest. Many starts were proposed by a learned potential, and r²SCAN found every structure here, with a cutoff of 330 eV, coarse grids and a held total spin. Energies are single points at those structures, with a free spin and the program's search for lower electronic states, in r²SCAN, r²SCAN+rVV10 and PBEsol at 570 eV, and in HSE06 and DD-PBE0 at 510 eV. (The cutoffs are smooth, and the program's warnings quote their upper ends, 10% higher.) Another method may prefer another site, spin or path than r²SCAN's. DD-PBE0 is PBE0 with 1/ε∞ of exact exchange, here 0.26. A full shell with a wide gap was tested for a magnetic state only in r²SCAN. There is no spin–orbit coupling, and no thermal or zero-point term. A cell's highest filled and lowest empty Kohn–Sham levels are given where they lie at the guest, shifted for its images, which can put them outside the gap.", "cells": "The film is modelled by 6 periodic cells, with no surface, which were chosen from 8 for a low energy and a wide gap. First the learned potential PET-MAD-S 1.6 quenched them from the melt at a median rate of about 60 K/ps, with springs to keep hot anions from pairing. r²SCAN, in an earlier build of our DFT code, then aged each by keeping whichever of over 100 local disturbances lowered it, and r²SCAN+rVV10 relaxed it to zero stress. This record uses 2 of them.", "check_against_measurements": "This film and charge haven't been checked. In the method's main check, which it missed, singly charged ions' barriers in SiO₂ and As₂Se₃ were about a quarter too low. Six looser comparisons were from 56% too low to 31% too high, and four disputed or doubtful measurements were missed by factors of 2 to 9.", "known_errors": "Cells' barriers scatter by a median 21% of their mean. A missed chain leaves a barrier too high, and a missed site too low. Searched twice as hard from another seed, 11 barriers under 2.8 eV moved by a mean of 7% (37% at worst). Higher ones are usually too high: 11 moved by a mean of 12% (39% at worst), mostly downwards. The RPA, at r²SCAN's structures, differed from 113 full shells' barriers by a mean of 4%, and VASP's r²SCAN from 14 barriers by 1%. In cells four times as large, 9 barriers at charge +1 moved by a mean of 1.4%, and 3 other saddles weren't found again. Real films have rarer and deeper traps, and other defects, than a few small cells do.", "film_alone": {"atoms_in_a_cell": {"O": 63, "Sr": 21, "Ti": 21}, "density_g_per_cm3": 4.22, "r²SCAN_permittivity_at_Γ_as_a_median_of_three_cells": {"static": 15.32, "optical": 3.8}, "gap_at_Γ_eV": {"r²SCAN": 3.57, "r²SCAN+rVV10": 3.56, "PBEsol": 3.17, "HSE06": 4.8, "DD-PBE0": 5.67}}, "definitions": "A cell's barrier is the highest top on the lowest chain of hops found that takes the guest from its lowest site to a site at least 10 Å away, and counts from the lowest site. The search, in r²SCAN, pulled the guest from the low sites in many directions, ran elastic bands between some of them, converged the saddles that mattered, and relaxed to both sides of each. The other methods were run only at the first site and r²SCAN's one or two highest tops, so they can miss their own highest. It's that atom's own barrier, with no field and no other defect. The charge is the whole cell's, and the barrier has no correction for its images. The film's strain energy is that of its atoms as they stand, with the guest taken away, over the untouched film. Its lasting change compares the last site with the first, each emptied and relaxed. Two of the film's atoms count as bonded up to 0.33 Å over their covalent radii's sum, unless both are Si, Ge, B or P and they share two or more N, O or C neighbours. A bond is listed as broken or made only if their distance also changes by over 0.5 Å, and a metal's contacts with metals, Si or Ge aren't listed.", "mean_barrier_eV": {"r²SCAN": 2.34, "r²SCAN+rVV10": 2.35, "PBEsol": 1.99, "HSE06": 2.31, "DD-PBE0": 2.32}, "methods_spread_percent_of_r²SCAN's": 15, "methods_agree_on_the_cells'_order": true, "rates": {"about": "log₁₀ of the rate a second of such a move, from each method's mean barrier, with an assumed prefactor of 10¹³ a second, no field, and the film and the charge unchanged. An error of 0.2 eV is 1.5 powers of ten at 400 °C.", "100 °C": {"r²SCAN": -18.6, "r²SCAN+rVV10": -18.7, "PBEsol": -13.9, "HSE06": -18.2, "DD-PBE0": -18.3, "r²SCAN's_slowest_and_fastest_cells": [-19.6, -17.6]}, "400 °C": {"r²SCAN": -4.5, "r²SCAN+rVV10": -4.6, "PBEsol": -1.9, "HSE06": -4.3, "DD-PBE0": -4.4, "r²SCAN's_slowest_and_fastest_cells": [-5.1, -4.0]}}, "by_cell": {"cell 1": {"search": "4 paths that a learned potential proposed, 145 pulls and 7 bands met 103 sites and 21 converged saddles, in 7,476 force calls, of which the last 3,630 gained little or nothing.", "barrier_eV": {"r²SCAN": 2.42, "r²SCAN+rVV10": 2.42, "PBEsol": 2.08, "HSE06": 2.4, "DD-PBE0": 2.41}, "r²SCAN": {"lowest_site": {"film's_bonds_changed": {"broken": {"Sr–O": 5, "Ti–O": 1}, "made": {"Sr–O": 6}}, "neighbours_Å": "O 1.85, O 1.91, O 1.96", "guest's_Bader_charge_e": 1.26, "cell's_moment_μB": 0, "highest_filled_level": {"over_the_film's_valence_edge_eV": 0.2, "share_on_the_guest": 0.41}, "film's_strain_energy_eV": 3.83, "atoms_within_3.6_Å_of_the_guest_xyz": "O 1.12 -1.47 0.04; O -0.42 -0.11 1.86; O -1.71 -0.55 -0.77; Ti -1.68 -0.74 -2.69; Sr 0.61 2.27 2.27; Sr -2.44 1.99 -0.90; O -0.40 -2.18 -2.48; Sr 2.12 -1.07 2.47; O 2.37 0.02 -2.55; O -0.25 0.12 -3.53; O -1.52 2.98 1.22; Ti -1.07 -1.36 3.12; Ti 1.20 -1.20 -3.17"}, "highest_top": {"distance_from_the_lowest_site_Å": 5.8, "film's_bonds_changed_since_then": {"broken": {"Sr–O": 9, "Ti–O": 1}, "made": {"Sr–O": 7, "Ti–O": 1}}, "neighbours_Å": "O 1.76, O 1.82, Sr 3.04, Sr 3.13, Sr 3.58", "guest's_Bader_charge_e": 1.25, "cell's_moment_μB": 0, "lowest_empty_level": {"over_the_film's_valence_edge_eV": 2.65, "share_on_the_guest": 0.48}, "film's_strain_energy_eV": 4.08, "atoms_within_3.6_Å_of_the_guest_xyz": "O -0.46 1.29 1.10; O 1.39 0.81 -0.84; Ti 0.66 2.56 -0.91; O 2.09 0.37 2.02; O -1.09 2.60 -1.04; Sr -1.95 -2.22 0.72; Ti 1.17 1.85 2.20; Sr 2.06 -2.36 -0.12; O -0.14 -2.90 -1.26; O 0.18 -2.69 1.70; O -2.94 -1.00 -1.05; O -2.08 -0.50 2.72; O 0.97 -0.05 -3.32; Ti -1.88 1.27 2.64; O 1.30 3.23 0.75; Sr -1.35 -1.40 -3.00"}, "hops": [{"top_eV": 0.82, "neighbours_at_the_top_Å": "O 1.78, O 2.16, O 2.31", "next_site_eV": 0.57, "neighbours_there_Å": "O 1.87, O 1.88, O 1.99, Sr 3.18", "guest_moves_Å": 1.4, "film's_largest_move_Å": 1.5, "lesser_sites_passed": 1}, {"top_eV": 1.7, "neighbours_at_the_top_Å": "O 1.77, O 1.89, O 2.42, Sr 2.90, Sr 3.14", "next_site_eV": 0.59, "neighbours_there_Å": "O 1.84, O 1.84, O 1.94, Sr 3.08, Sr 3.44", "guest_moves_Å": 3.8, "film's_largest_move_Å": 2.3, "lesser_sites_passed": 4}, {"top_eV": 2.42, "neighbours_at_the_top_Å": "O 1.76, O 1.82, Sr 3.04, Sr 3.13, Sr 3.58", "next_site_eV": 1.32, "neighbours_there_Å": "O 1.86, O 1.90, O 1.90, Sr 2.90", "guest_moves_Å": 3.4, "film's_largest_move_Å": 2.1, "lesser_sites_passed": 1}, {"top_eV": 2.14, "neighbours_at_the_top_Å": "O 1.82, O 1.87, Sr 2.82", "next_site_eV": 1.17, "neighbours_there_Å": "O 1.86, O 1.89, O 1.97", "guest_moves_Å": 1.2, "film's_largest_move_Å": 2.0}, {"top_eV": 1.5, "neighbours_at_the_top_Å": "O 1.81, O 1.84, Sr 3.19, Sr 3.36", "next_site_eV": 0.89, "neighbours_there_Å": "O 1.83, O 1.94, O 1.99", "guest_moves_Å": 1.0, "film's_largest_move_Å": 1.4}, {"top_eV": 1.7, "neighbours_at_the_top_Å": "O 1.76, O 1.86, Sr 3.08, Sr 3.16", "next_site_eV": 0.74, "neighbours_there_Å": "O 1.81, O 1.88, O 2.13, Sr 3.01", "guest_moves_Å": 3.2, "film's_largest_move_Å": 1.3, "lesser_sites_passed": 2}], "film's_bonds_changed_at_the_end": {"broken": {"Sr–O": 7}, "made": {"Sr–O": 8, "Ti–O": 1}}, "lasting_change_in_the_film_eV": 0.0}}, "cell 2": {"search": "5 paths that a learned potential proposed, 301 pulls and 12 bands met 120 sites and 28 converged saddles, in 9,705 force calls, of which the last 4,100 gained little or nothing.", "barrier_eV": {"r²SCAN": 2.26, "r²SCAN+rVV10": 2.28, "PBEsol": 1.9, "HSE06": 2.21, "DD-PBE0": 2.23}, "r²SCAN": {"lowest_site": {"film's_bonds_changed": {"broken": {"Sr–O": 1}, "made": {"Sr–O": 1}}, "neighbours_Å": "O 1.84, O 1.93, O 1.93, Sr 3.36", "guest's_Bader_charge_e": 1.26, "cell's_moment_μB": 0, "highest_filled_level": {"over_the_film's_valence_edge_eV": 0.2, "share_on_the_guest": 0.39}, "film's_strain_energy_eV": 3.44, "atoms_within_3.6_Å_of_the_guest_xyz": "O -0.22 -0.17 1.82; O 1.92 0.01 -0.10; O 0.30 -1.84 -0.50; Ti 2.18 0.94 -1.73; Ti 2.27 -1.95 -0.52; O -2.45 -0.91 -1.84; O -1.88 2.38 1.06; Sr 0.04 -2.65 1.85; Sr -0.32 -1.22 -3.00; O 1.70 2.61 -1.07; Ti -1.34 1.49 2.68; Sr -3.34 0.34 0.16; O 1.04 0.88 -3.15; O 0.38 2.23 2.75"}, "highest_top": {"distance_from_the_lowest_site_Å": 4.8, "film's_bonds_changed_since_then": {"broken": {"Sr–O": 4, "Ti–O": 1}, "made": {"Sr–O": 3}}, "neighbours_Å": "O 1.78, O 1.86, Ti 2.66", "guest's_Bader_charge_e": 1.26, "cell's_moment_μB": 0, "film's_strain_energy_eV": 3.18, "atoms_within_3.6_Å_of_the_guest_xyz": "O -0.01 0.30 -1.75; O 1.70 -0.66 0.39; O -0.94 0.97 2.24; Ti -0.49 -0.88 2.46; O -2.01 1.74 -0.34; O -0.24 -2.38 1.37; Ti -2.32 0.31 -1.85; O -2.79 -0.91 -0.63; O 0.35 2.95 0.49; Ti -1.22 2.53 1.19; Ti 1.79 -2.55 0.75; Sr -0.22 -2.35 -2.19; Sr 0.23 2.93 -1.95"}, "hops": [{"top_eV": 1.38, "neighbours_at_the_top_Å": "O 1.80, O 1.84, Sr 3.00, Sr 3.08", "next_site_eV": 0.71, "neighbours_there_Å": "O 1.86, O 1.88, O 1.93, Sr 2.96", "guest_moves_Å": 2.9, "film's_largest_move_Å": 1.1, "lesser_sites_passed": 1}, {"top_eV": 2.17, "neighbours_at_the_top_Å": "O 1.86, O 1.97, O 2.19, O 2.34, Sr 2.91", "next_site_eV": 1.36, "neighbours_there_Å": "O 1.88, O 1.91, O 1.92, Sr 2.95, Sr 3.08", "guest_moves_Å": 3.0, "film's_largest_move_Å": 0.6, "lesser_sites_passed": 2}, {"top_eV": 2.26, "neighbours_at_the_top_Å": "O 1.78, O 1.86, Ti 2.66", "next_site_eV": 1.3, "neighbours_there_Å": "O 1.85, O 1.86, O 1.95, Ti 2.63", "guest_moves_Å": 2.2, "film's_largest_move_Å": 1.0, "lesser_sites_passed": 2}, {"top_eV": 1.93, "neighbours_at_the_top_Å": "O 1.78, O 1.80, O 2.41, Ti 2.61, Sr 3.37", "next_site_eV": 1.27, "neighbours_there_Å": "O 1.79, O 1.84, O 1.96, Ti 2.80, Sr 2.90", "guest_moves_Å": 2.5, "film's_largest_move_Å": 1.4, "lesser_sites_passed": 2}, {"top_eV": 2.0, "neighbours_at_the_top_Å": "O 1.75, O 1.86, Sr 2.87, Ti 2.97", "next_site_eV": 1.05, "neighbours_there_Å": "O 1.83, O 1.86, O 1.93, Sr 2.87", "guest_moves_Å": 2.1, "film's_largest_move_Å": 1.0, "lesser_sites_passed": 1}, {"top_eV": 1.89, "neighbours_at_the_top_Å": "O 1.78, O 1.78, Sr 3.04, Sr 3.07", "next_site_eV": 1.12, "neighbours_there_Å": "O 1.83, O 1.84, O 1.86, Sr 2.90, Sr 3.53", "guest_moves_Å": 2.3, "film's_largest_move_Å": 0.9}], "film's_bonds_changed_at_the_end": {"broken": {"Sr–O": 14, "Ti–O": 3}, "made": {"Sr–O": 10, "Ti–O": 1}}, "lasting_change_in_the_film_eV": 0.12}}}, "run_times": ["further relaxations at one charge, in r²SCAN at the searches' cutoff, in our DFT code, 2 runs (106 atoms): 67 to 89 s each on one H100.", "a stretch of the search for hops, in r²SCAN at the searches' cutoff, in our DFT code, 4 runs (106 atoms): 369 to 630 s each on one H100.", "searches for saddles and their ends with a learned potential, and not DFT, 4 runs (106 atoms): 449 to 562 s each on one shared H100.", "saddles from proposed paths, in r²SCAN at the searches' cutoff, in our DFT code, 2 runs (106 atoms): 69 to 90 s each on one H100.", "single points in r²SCAN, with the search for lower states, in our DFT code, 8 runs (105 to 106 atoms): 102 to 829 s each on 8 vCPUs (AMD EPYC 9755).", "single points in r²SCAN, then r²SCAN+rVV10, then PBEsol, with the search for lower states, in our DFT code, 5 runs (106 atoms): 160 to 252 s each on 8 vCPUs (AMD EPYC 9755).", "single points in HSE06, then DD-PBE0, with the search for lower states, in our DFT code, 5 runs (106 atoms): 16 to 32 s each on one H100.", "relaxations of the film with the guest taken out, in r²SCAN at the searches' cutoff, in our DFT code, 2 runs (105 atoms): 301 to 395 s each on 4 vCPUs (AMD EPYC 9755).", "bands that could complete a lower chain, in r²SCAN at the searches' cutoff, in our DFT code (106 atoms): 56 s on one H100."]}